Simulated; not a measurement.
{"formula": "MgHgTe2", "space_group": "R3m", "property": "Seebeck coefficient against doping and temperature", "of": {"carriers": "electrons"}, "method": {"name": "Boltzmann equation at a constant relaxation time, on HSE06's bands with spin–orbit coupling, as our own script fitted them to its levels and r²SCAN's", "program": "The DFT code and BoltzTraP2 26.3.1", "known_error": "In our tests on 16 doped crystals with gaps under 1 eV in r²SCAN, it missed 66 measured coefficients by 20 μV/K in the median, and nine in ten by under 70."}, "notes": ["BoltzTraP2 interpolated the bands from 130 k-points that symmetry leaves distinct, and misses further points near the edges by about 2 meV.", "Each mass is that of one parabolic band with as many electrons and the same conductivity or Seebeck coefficient. Those are of the electrons alone, and count the undoped crystal's own among them.", "The values without an axis are for grains of all orientations side by side.", "While one sign of carrier conducts, the coefficient depends on how the relaxation time changes with energy, and not on its length. The second set of values has scattering in proportion to the density of states, which in doped crystals missed measurements by more, nearly always falling short, and sometimes had the wrong sign.", "The highest power factor is sought among the dopings of 10¹⁷ to 10²¹ per cm³ that give the coefficient the carriers' own sign, and leave the Fermi level within 0.5 eV of the gap.", "Doping only moves the Fermi level in the static crystal's bands, which is crude at 10²¹ per cm³. Phonon drag and polarons are left out, and whether the crystal can be so doped or so heated isn't calculated.", "The remaining notes are on the crystal's structure and ground state.", "The ground state's two gaps alone don't show whether spin–orbit coupling has inverted the bands.", "Without spin–orbit coupling, a narrow gap in r²SCAN+rVV10 of a compound of Sb, Te, Hg or Tl can be too wide as well as too narrow.", "With spin–orbit coupling a gap in r²SCAN+rVV10 is usually too narrow, unless the bands are inverted, so it needn't be nearer the real one than the gap without."], "caution": "Some of these results are doubtful; see the notes after them.", "values": {"net_doping_per_cm3": [1e+18, 1e+19, 1e+20, 1e+21], "seebeck_coefficient_microvolt_per_K": {"300 K": [-180, -58, null, null], "600 K": [-269, -110, null, null], "900 K": [-323, -155, null, null]}, "seebeck_coefficient_with_scattering_by_density_of_states_microvolt_per_K": {"300 K": [-134, -23, null, null], "600 K": [-209, -55, null, null], "900 K": [-258, -87, null, null]}, "seebeck_coefficient_by_axis_microvolt_per_K": {"a": {"300 K": [-181, -58, null, null], "600 K": [-270, -111, null, null], "900 K": [-324, -157, null, null]}, "c": {"300 K": [-178, -56, null, null], "600 K": [-266, -107, null, null], "900 K": [-320, -150, null, null]}}, "conductivity_over_relaxation_time_1e18_per_ohm_m_s": {"300 K": [0.32, 2.6, null, null], "600 K": [0.29, 2.5, null, null], "900 K": [0.26, 2.3, null, null]}, "conductivity_over_relaxation_time_by_axis_1e18_per_ohm_m_s": {"a": {"300 K": [0.38, 3.0, null, null], "600 K": [0.34, 2.9, null, null], "900 K": [0.31, 2.7, null, null]}, "c": {"300 K": [0.21, 1.7, null, null], "600 K": [0.19, 1.6, null, null], "900 K": [0.17, 1.4, null, null]}}, "undoped_seebeck_coefficient_microvolt_per_K": {"600 K": -418, "900 K": -291}, "undoped_seebeck_coefficient_with_scattering_by_density_of_states_microvolt_per_K": {"600 K": -625, "900 K": -416}, "undoped_seebeck_coefficient_by_axis_microvolt_per_K": {"a": {"600 K": -382, "900 K": -272}, "c": {"600 K": -566, "900 K": -368}}, "undoped_conductivity_over_relaxation_time_1e18_per_ohm_m_s": {"600 K": 0.0021, "900 K": 0.043}, "undoped_conductivity_over_relaxation_time_by_axis_1e18_per_ohm_m_s": {"a": {"600 K": 0.0025, "900 K": 0.051}, "c": {"600 K": 0.0012, "900 K": 0.026}}, "undoped_carriers_of_each_sign_per_cm3": {"600 K": 5800000000000000.0, "900 K": 1.4e+17}, "fermi_level_above_the_conduction_band_bottom_eV": {"300 K": [0.03, 0.18, null, null], "600 K": [-0.02, 0.16, null, null], "900 K": [-0.1, 0.13, null, null]}, "conductivity_mass_in_electron_masses": {"300 K": [0.088, 0.11, null, null], "600 K": [0.098, 0.12, null, null], "900 K": [0.11, 0.12, null, null]}, "seebeck_mass_in_electron_masses": {"300 K": [0.081, 0.09, null, null], "600 K": [0.086, 0.094, null, null], "900 K": [0.092, 0.099, null, null]}, "highest_power_factor_over_relaxation_time_1e10_W_per_m_K2_s": {"300 K": 1.1, "600 K": 3.0, "900 K": 5.6}, "doping_at_that_power_factor_per_cm3": {"300 K": 2e+18, "600 K": 7e+18, "900 K": 2e+19}, "seebeck_coefficient_at_that_power_factor_microvolt_per_K": {"300 K": -135, "600 K": -131, "900 K": -128}, "gap_of_these_bands_eV": 0.74}, "structure": {"cell": {"a": 4.598, "c": 22.305}, "sites": [["Mg", "3a", 0, 0, 0], ["Hg", "3a", 0, 0, 0.4982], ["Te", "3a", 0, 0, 0.371], ["Te", "3a", 0, 0, 0.8747]], "relaxed_in": "r²SCAN+rVV10", "starting_structure": "a calculated one from the Alexandria database"}, "ground_state": {"method": "r²SCAN+rVV10", "program": "dft", "energy_above_hull_meV_per_atom": 11, "magnetic_order": "none"}, "notes_on_the_results": {"notes": ["The bands are r²SCAN's, corrected by a fit to HSE06's own levels at 51 k-points. Near the edges the fit misses a point that is left out of it by about 4 meV, on average.", "The bands have a gap of 0.74 eV, against a gap of 0.42 eV in r²SCAN with spin–orbit coupling.", "Within 0.3 eV of their bottom, the conduction bands have minima at Γ (one valley).", "The undoped values hang on the gap, and the coefficient above all on the assumption that electrons and holes have the same relaxation time. At 600 K they hold only for a perfect crystal, since a real one's defects can outnumber so few carriers. At 300 K the gap is too wide for the sums to give them.", "A null Seebeck coefficient at one doping is where the Fermi level would lie over 0.5 eV beyond the gap, which wasn't calculated."]}, "run_times": {"this_property": ["r²SCAN single point, 2 runs (4 atoms): 4 s (64 k-points) and 5 s (256 k-points) on 4 vCPUs (AMD EPYC 9R45).", "r²SCAN single point with band energies, 2 runs (4 atoms, 196 k-points): 7 s (bands at 3 k-points) and 10 s (bands at 98 k-points) on 4 vCPUs.", "r²SCAN+SOC single point with band energies, 5 runs (4 atoms, 196 k-points): from 14 s (bands at 6 k-points) to 43 s (bands at 35 k-points) on 4 vCPUs, summing to 2.2 min.", "r²SCAN+SOC single point with band energies, 2 runs (4 atoms, 196 k-points): 7 s (bands at 41 k-points) and 13 s (bands at 55 k-points) on 16 vCPUs (AMD EPYC).", "Gaussian-process model of a hybrid's correction to the bands, 3 runs: 1 to 2 s each on 4 vCPUs (AMD EPYC), summing to 5 s.", "HSE06+SOC single point with band energies, 2 runs (4 atoms, 49 k-points, light settings): 80 s (bands at 19 k-points) and 1.9 min (bands at 24 k-points) on 16 vCPUs (AMD EPYC).", "BoltzTraP2, band interpolation and Boltzmann transport (4 atoms, 8 bands, 130 irreducible k-points): 9 s on 4 vCPUs (AMD EPYC).", "BoltzTraP2, band interpolation and search for valleys (4 atoms, 8 bands, 130 irreducible k-points): 9 s on 4 vCPUs (AMD EPYC).", "Together these used 69 vCPU-minutes."]}}